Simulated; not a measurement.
{"formula": "BaZn2As2", "space_group": "Pnma", "property": "an insulator's band gap by Slater's half-occupation idea, a semilocal stand-in for GW", "method": {"name": "the DFT-1/2 method, starting from the crystal as relaxed in r²SCAN", "program": "VASP 6.6.1; Quantum ESPRESSO 7.5 for the free atoms' tabulated potentials", "run_in": "PBEsol-1/2", "in_general": "Ferreira, Marques and Teles's method (2008) adds to PBEsol the change in an atom's potential on losing half an electron, cut off to give the widest gap. It is self-consistent, without spin–orbit coupling. Against Tran and Blaha's measured gaps (2017), ours average 0.3 eV too wide for 32 semiconductors (at worst 1.0), and too narrow for five wide-gap oxides (0.5), seven wide-gap halides (1.0), and copper(I) oxide and halides (0.9). Quantum ESPRESSO's atomic code gives that change in the potential, and VASP the levels. Our own scripts trim the change, add it to the PAW data, choose the shells and radii, and find the band edges.", "caveats": ["Its base functional and its rule for d shells were kept here partly because the alternatives overshot measured gaps further, and this crystal may have been among those compared."]}, "caution": "Some of these results are doubtful; see the notes after them.", "values": {"band_gap_in_PBEsol-1/2_in_eV": 1.36, "excess_of_the_least_direct_gap_over_the_band_gap_in_PBEsol-1/2_in_eV": 0}, "structure": {"cell": {"a": 10.032, "b": 4.246, "c": 10.874}, "sites": [["Ba", "4c", 0.247, 0.25, 0.3262], ["Zn", "4c", 0.048, 0.25, 0.6172], ["Zn", "4c", 0.099, 0.25, 0.0505], ["As", "4c", 0.3504, 0.25, 0.0399], ["As", "4c", 0.4788, 0.25, 0.6595]], "relaxed_in": "r²SCAN", "starting_structure": "a measured one from the Crystallography Open Database"}, "notes_on_the_results": {"notes": ["Band gap in PBEsol-1/2, by VASP, on the structure that r²SCAN gave: 1.36 eV, direct, at Γ.", "In plain PBEsol, the valence top's projection on the atoms' orbitals is 81% As p and 11% Zn d. Half an electron was taken from As 4p.", "The radius was scanned on a coarser k-mesh, where plain PBEsol gives a gap of 0.21 eV. With As 4p's potential cut off at 1.76, 2.06 and 2.41 Å, the gap is 1.25, 1.36 and 1.18 eV, so 2.02 Å was taken, at the peak of a curve through those.", "With the correction, Zn 3d holds 13% of the top on that mesh, short of the quarter from which a shell is corrected. Correcting it too would give 1.49 eV there, in place of 1.36. That threshold is only a convention, and a like crystal may fall on its other side.", "With the correction, the projection is 81% As p and 13% Zn d at the valence top, and 36% Zn s, 14% As d, 14% Ba d and 13% As p at the conduction bottom. Only 40% of the bottom projects on the atoms' orbitals, so much of it lies outside their spheres, which those shares don't show.", "Band gap in r²SCAN itself, by our DFT code in the ground state: 0.54 eV, direct, at Γ."]}, "run_times": {"this_calculation": ["VASP, PBEsol-1/2 ground state and band-edge search, with the coarser runs that choose the correction (20 atoms, 40 k-points): 17 min on 16 vCPUs (AMD EPYC)."]}}